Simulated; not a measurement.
{"formula": "SrRhSn", "space_group": "P4/nmm", "property": "relaxed structure and formation energy", "method": {"name": "r²SCAN+rVV10", "program": "dft", "known_error": "On compounds with a large volume per atom in our tests, it missed measured formation enthalpies by 0.06 eV per atom and volumes by 1.7% on average. Its competing phases and elements may have used one too. Put on one zero, their energies agreed within 0.13 meV per atom in nine of ten, but about one magnetic run in fifty ended in another state."}, "notes": ["The values with spin–orbit coupling rest on a further run, with no atom moved. All the others leave it out.", "The hull is built from a list of measured and predicted phases of these elements, in the same method. Most of those were relaxed by a learned potential and then loosely by DFT, which in a few left the potential's cell as it was.", "In our tests the cohesive energies of 22 transition metals missed by 0.4 eV per atom on average, and a compound carries its elements' errors in proportion.", "The states at the Fermi level are averaged over about 0.1 eV.", "The formation energy is relative to fcc Sr (ferromagnetic in r²SCAN+rVV10, unlike the real metal; the moments lower that metal by about 8 meV per Sr atom), fcc Rh and grey Sn.", "Our list of phases has no other structure of this formula, so none was compared."], "caution": "Some of these results are doubtful; see the notes after them.", "values": {"formation_energy_eV_per_atom": -0.682, "energy_above_hull_meV_per_atom": 17, "cohesive_energy_eV_per_atom": 4.43, "band_gap_eV": 0.0, "states_at_fermi_level_per_eV_per_atom": 0.66, "unenhanced_sommerfeld_coefficient_mJ_per_K2_per_mol_of_atoms": 1.55, "density_g_per_cm3": 6.74, "volume_Å3_per_atom": 25.41, "magnetic_order": "none", "formation_energy_with_spin_orbit_eV_per_atom": -0.681, "band_gap_with_spin_orbit_eV": 0.0, "states_at_fermi_level_with_spin_orbit_per_eV_per_atom": 0.66, "dimensions_of_bonding": 3, "is_polar": false, "nearest_neighbours_Å": {"Rh–Sn": 2.67, "Sr–Rh": 3.26}, "neighbours": {"Sr": "4 Rh at 3.26 Å, 6 Sn (4 at 3.33, 1 at 3.68 and 1 at 3.78 Å) and 4 Sr at 4.22 Å", "Rh": "4 Sn at 2.67 Å, 4 Rh at 3.20 Å and 4 Sr at 3.26 Å", "Sn": "4 Rh at 2.67 Å and 6 Sr (4 at 3.33, 1 at 3.68 and 1 at 3.78 Å)"}, "lowest_mixture_of_other_formulas": [{"formula": "Sr3Rh4Sn4", "space_group": "I-43m", "share_of_atoms": 0.611, "formation_energy_eV_per_atom": -0.708, "structure_is_by_analogy": true}, {"formula": "Sr3Rh2Sn2", "space_group": "Pbcm", "share_of_atoms": 0.389, "formation_energy_eV_per_atom": -0.684, "structure_is_from": "Alexandria"}], "energy_above_that_mixture_meV_per_atom": 17}, "structure": {"origin_choice": 2, "cell": {"a": 4.523, "c": 7.453}, "sites": [["Sr", "2c", 0.25, 0.25, 0.3157], ["Rh", "2a", 0.75, 0.25, 0], ["Sn", "2c", 0.25, 0.25, 0.8089]], "relaxed_in": "r²SCAN+rVV10", "before_relaxation": {"source": "a guess, made by putting other elements into a structure that a learned potential had relaxed, and scaling its cell", "space_group": "P4/nmm", "origin_choice": 2, "cell": {"a": 4.157, "c": 9.034}, "sites": [["Sr", "2c", 0.25, 0.25, 0.3081], ["Rh", "2a", 0.75, 0.25, 0], ["Sn", "2c", 0.25, 0.25, 0.8676]]}}, "notes_on_the_results": {"notes": ["DFT reaches this structure both by itself and after a learned potential has taken the relaxation's first steps. No distortion of lower symmetry was looked for, except any that an order of spins or orbitals brings, so the crystal may be unstable against one.", "The crystal's relaxation moved far from the starting structure.", "The crystal's strongest bonds, judged by their lengths, formed layers before its relaxation, and now form a three-dimensional network. A bond that joins them, Sr–Sn, has shortened from 5.05 to 3.68 Å.", "The relaxed crystal is itself among the listed phases, one from Alexandria.", "No lower state came from starting with parallel or opposed spins. The first, coarse run had moments, which died in the relaxation."]}, "run_times": {"relaxation_and_ground_state": ["The learned potential PET-MAD, first guess at the structure, which DFT may not use (6 atoms): 11 s on 4 vCPUs (AMD EPYC).", "r²SCAN+rVV10 single point, 11 runs: from 7 s (6 atoms, 216 k-points, light settings) to 18 s (12 atoms, 128 k-points, spin-polarised, light settings) on 4 vCPUs (AMD EPYC), summing to 2.4 min.", "r²SCAN+rVV10 single point, 2 runs (12 atoms, spin-polarised, light settings): 11 s (108 k-points) and 14 s (128 k-points) on 16 vCPUs (AMD EPYC).", "r²SCAN+rVV10 relaxation, 2 runs (6 atoms, 256 k-points, spin-polarised, 6 steps): 14 to 16 s each on 16 vCPUs (AMD EPYC).", "r²SCAN+rVV10 relaxation, 2 runs (6 atoms, 100 k-points): 8 s (2 steps) and 19 s (9 steps) on 4 vCPUs (AMD EPYC).", "r²SCAN+rVV10 single point with band energies (6 atoms, 294 k-points, bands at 160 k-points): 11 s on 16 vCPUs (AMD EPYC).", "r²SCAN+rVV10 single point with density of states (6 atoms, 128 k-points, 1,024-point k-mesh for the density of states): 17 s on 4 vCPUs (AMD EPYC).", "r²SCAN+rVV10+SOC single point with density of states (6 atoms, 128 k-points, 1,024-point k-mesh for the density of states): 14 s on 16 vCPUs (AMD EPYC).", "Together these used 35 vCPU-minutes."]}}